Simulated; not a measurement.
{"formula": "Rb6CdBr8", "space_group": "Fm-3m", "property": "orbital make-up of the electronic states", "method": {"name": "r²SCAN+rVV10, with Löwdin's projections of the states", "program": "our DFT code", "known_error": "In our tests on 61 crystals, our DFT code and VASP agreed within 0.05 eV on a centre and 1 point on a share nine times in ten, but another choice of orbitals often changes a share by 10 to 60% of itself, and typically moves a centre by 0.1 eV, or by 0.3 for an early metal's d and 0.7 for a metal's p."}, "notes": ["Our DFT code projects the states on free atoms' orbitals, made orthogonal by Löwdin's method, and our own script averages over energy, so counts and shares are approximate.", "A shell's centre is the mean energy of the middle 80% of its filled states, over all its element's atoms, and its marks are the means around their 10% and 90% points. Its count includes its share of the bonds, so a formally empty shell has one too.", "In our tests against measurement (in arXiv:1505.05245 and arXiv:2007.11150), r²SCAN put the d states of Zn and Cd 1.6 to 3.2 eV too high.", "Energies are from the valence-band top, and states are counted down to −17 eV. A shell may have gaps between its marks, so its centre is a mean and needn't be a level. Weight in a distant band can pull a mark far out, and the centre too.", "The shares of the highest filled and the lowest empty state are means over any states that are degenerate with them. Those within 0.3 eV can differ, since a flatter band nearby can outweigh that state.", "These states are calculated without spin–orbit coupling, which would split Br 4p and Rb 4p.", "The remaining notes are on the crystal's structure and ground state.", "The gap of a halide in r²SCAN+rVV10 is typically 25 to 35% too narrow, by our tests."], "caution": "Some of these results are doubtful; see the notes after them.", "values": {"filled_shells": {"Rb 4p": {"electrons_per_atom": 6.0, "centre_eV": -8.86, "lower_mark_eV": -9.0, "upper_mark_eV": -8.8}, "Cd 4d": {"electrons_per_atom": 10.0, "centre_eV": -6.5, "lower_mark_eV": -6.5, "upper_mark_eV": -6.5}, "Br 4p": {"electrons_per_atom": 5.8, "centre_eV": -0.6, "lower_mark_eV": -1.5, "upper_mark_eV": -0.1}}, "shares_within_0.3_eV_of_the_valence_band_top_percent": {"Br 4p": 97, "Cd 4d": 1, "the rest": 2}, "shares_within_0.3_eV_of_the_conduction_band_bottom_percent": {"Br 4p": 16, "the rest": 84}, "shares_of_the_highest_filled_state_percent": {"Br 4p": 96, "Cd 4d": 4, "the rest": 1}, "shares_of_the_lowest_empty_state_percent": {"Br 4p": 13, "the rest": 87}}, "structure": {"cell": {"a": 13.507}, "sites": [["Rb", "24d", 0, 0.25, 0.25], ["Cd", "4a", 0, 0, 0], ["Br", "8c", 0.25, 0.25, 0.25], ["Br", "24e", 0.2091, 0, 0]], "relaxed_in": "r²SCAN+rVV10", "starting_structure": "a calculated one, made by putting other elements into a structure from the Materials Project or the Crystallography Open Database and relaxing it with the learned potential PET-OMat"}, "ground_state": {"method": "r²SCAN+rVV10", "program": "our DFT code", "energy_above_hull_meV_per_atom": 37, "magnetic_order": "none"}, "notes_on_the_results": {"notes": ["The highest energy at which Rb 4p holds most of the states is −8.71 eV, and the next band begins 2.15 eV above that.", "The rest of the states lies in shells that aren't named, such as most elements' outer s, or in no orbital, as between the atoms. At the conduction-band bottom it is so large that the named shells are a poor description. Most metals' empty p shells aren't projected on, so their neighbours' counts and shares take in part of that weight."]}, "run_times": {"this_property": ["Our DFT code, r²SCAN+rVV10 single point with density of states (15 atoms, 4×4×4 k-mesh, 7×7×7 k-mesh for the density of states): 11 s on 16 vCPUs (AMD EPYC)."]}}